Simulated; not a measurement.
{"material": "NaBi", "space_group": "P4/mmm (123)", "method": "Plane-wave PAW DFT in our DFT code, on a perfect, fully ordered crystal, which may really be disordered, or stable only at another pressure or temperature. The main method, r²SCAN, relaxed it at 0 K within its space group, and searched its primitive cell for a lower electronic or magnetic state. Its Fermi surface is in r²SCAN, PBEsol, LAK (the meta-GGA of Lebeda, Aschebrock and Kümmel), HSE06 and r²SCAN with spin–orbit coupling, all from that structure and any moments, with no further search. Spin–orbit coupling is left out unless it's named. The interpolated bands were cut into sheets at a row of energies, for a thermal mean at 295 K, and Chambers's formula was summed over the electrons' semiclassical orbits on them, without magnetic breakdown. Except in any section on phonons, the scattering isn't calculated. Every state is assumed to have either the same mean free path λ or the same relaxation time, whose size then cancels from the weak-field Hall coefficient.", "definitions": "The Hall tensor R is that of E = (R B) × J, and is negative for electrons. Its mean is a third of its trace. The Hall density is 1/|eR|, from that mean, and counts the carriers only for a single round pocket. ρλ is the resistivity times an equal path, and its mean is that of the mean conductivity. The Hall mobility is the size of the mean R over the mean resistivity, so in an anisotropic metal it mixes directions. It's left out where the anisotropy is extreme, or puts it above the mobility for every choice of axes. The ballistic conductance is per area of the named plane. x lies along a, y in the plane of a and b, and z at right angles to both.", "tests": "Our tests, as shares of a Hall tensor's largest component (or of 0.5e-10 m³/C, if that is more), for assumed scattering: in the main method, finer meshes and sheets moved about 4,000 metals' tensors at 0 K by a median 0.3%, about one in 100 by over 10%, and the worst by 56%. Our own sum over the triangles stands in for the orbits where the usual sheets failed, where ρλ differs over tenfold between directions, or where the tensors at 0 and 295 K lie very far apart. In PBEsol, VASP with BoltzTraP2 repeated 131 cells of up to 8 atoms within a median 2.5% for equal paths and 5% for equal times, though a tenth were over about 20% off, and the worst 73%. The finer settings moved the mean transverse magnetoresistance at 100 T nm by a median 0.3% of itself and up to 20%, where it's over 0.001%. HSE06's k-mesh is twice as coarse as the others', and neither it nor the phonons' meshes were tested.", "lab_check": "Our Hall coefficients missed their lab check, which was fixed beforehand for equal paths. In 15 nonmagnetic compounds at room temperature, two of them silicides and none an aluminide, the main method's differed from the measured ones by a median 59%, with one sign wrong, and 5 of 14 elements' signs were wrong too. For equal times the compounds' differed by 57%, with no sign wrong. With the phonons' own scattering they differed by 39%, with no sign wrong, in the 14 that gave a value. Most of the measurements are of films or were read off figures, and three doubtful ones were left out. Other studies of three of our worst misses, which we looked for only afterwards, differ from those used by up to tenfold and lie nearer to ours, so these figures may overstate our errors up to twofold.", "doubts": ["Dispersion may matter to its structure, and was left out, so any weakly bound layers or chains may lie too far apart.", "Some of these results are doubtful; see the notes after them."], "with_the_phonons'_scattering": {"method": "The linearised Boltzmann equation was solved at 295 K, at each functional's own 0 K lattice and without spin–orbit coupling, with harmonic phonons and their couplings from density-functional perturbation theory. It leaves out thermal expansion, anharmonicity, defects and all other scattering. The mean free path is ρλ over the resistivity, averaged over three axes.", "no_result": {"r²SCAN": "Its harmonic phonons have imaginary modes, of up to 5.4i meV, beside which the scattering has no converged value.", "PBEsol": "Its harmonic phonons have imaginary modes, of up to 3.1i meV, beside which the scattering has no converged value.", "RPBE": "Its harmonic phonons have imaginary modes, of up to 5.8i meV, beside which the scattering has no converged value."}}, "Hall_coefficient_at_295_K_for_assumed_scattering_1e-10_m3_C": {"r²SCAN": {"equal_mean_free_paths": {"field along a": 2.59, "field along c": 0.115, "mean": 1.77}, "equal_relaxation_times": {"field along a": 1.11, "field along c": -0.159, "mean": 0.69}}, "PBEsol": {"equal_mean_free_paths": {"field along a": 2.55, "field along c": 0.051, "mean": 1.72}, "equal_relaxation_times": {"field along a": 1.24, "field along c": -0.182, "mean": 0.768}}, "LAK": {"equal_mean_free_paths": {"field along a": 2.45, "field along c": 0.098, "mean": 1.66}, "equal_relaxation_times": {"field along a": 1.09, "field along c": -0.202, "mean": 0.659}}, "HSE06": {"equal_mean_free_paths": {"field along a": 2.67, "field along c": 0.072, "mean": 1.8}, "equal_relaxation_times": {"field along a": 1.24, "field along c": -0.166, "mean": 0.769}}, "r²SCAN with spin–orbit coupling": {"equal_mean_free_paths": {"field along a": -2.68, "field along c": -1.87, "mean": -2.41}, "equal_relaxation_times": {"field along a": -2.43, "field along c": -1.2, "mean": -2.02}}}, "its_mean_for_equal_paths": {"sign": "The methods disagree on its sign.", "range_across_methods_1e-10_m3_C": 4.21, "as_percent_of_their_mean_size": 220.0}, "from_that_mean": {"r²SCAN": {"sign": "as of holes", "Hall_density_1e22_per_cm3": 3.53, "Hall_density_per_atom": 0.998, "Hall_mobility_for_each_nm_of_path_cm2_V_s": 1.4}, "PBEsol": {"sign": "as of holes", "Hall_density_1e22_per_cm3": 3.63, "Hall_density_per_atom": 1.03, "Hall_mobility_for_each_nm_of_path_cm2_V_s": 1.36}, "LAK": {"sign": "as of holes", "Hall_density_1e22_per_cm3": 3.75, "Hall_density_per_atom": 1.06, "Hall_mobility_for_each_nm_of_path_cm2_V_s": 1.35}, "HSE06": {"sign": "as of holes", "Hall_density_1e22_per_cm3": 3.46, "Hall_density_per_atom": 0.978, "Hall_mobility_for_each_nm_of_path_cm2_V_s": 1.41}, "r²SCAN with spin–orbit coupling": {"sign": "as of electrons", "Hall_density_1e22_per_cm3": 2.59, "Hall_density_per_atom": 0.732, "Hall_mobility_for_each_nm_of_path_cm2_V_s": 1.4}}, "by_band_in_r²SCAN_for_equal_paths": {"about": "The bands near the Fermi level, upwards in energy, but for those with next to no part. Two that a screw axis sticks together on a face of the zone count as one.", "bands": [{"percent_of_the_conductivity": 43.5, "part_of_the_mean_Hall_coefficient_1e-10_m3_C": 2.65}, {"percent_of_the_conductivity": 56.5, "part_of_the_mean_Hall_coefficient_1e-10_m3_C": -0.882}]}, "magnetoresistance": {"about": "The rise of the resistivity in a field, in % and to no finer than 0.001, for equal paths. It depends only on the field times the path. A mean is over fields and currents along x, y and z. These values have no lab check.", "transverse_mean": {"r²SCAN": {"100 T nm": 1.5, "1000 T nm": 29.0}, "PBEsol": {"100 T nm": 1.3, "1000 T nm": 31.0}, "LAK": {"100 T nm": 1.5, "1000 T nm": 31.0}, "HSE06": {"100 T nm": 1.4, "1000 T nm": 29.0}, "r²SCAN with spin–orbit coupling": {"100 T nm": 0.59, "1000 T nm": 22.0}}, "longitudinal_mean": {"r²SCAN": {"100 T nm": 0.38, "1000 T nm": 6.0}, "PBEsol": {"100 T nm": 0.35, "1000 T nm": 6.5}, "LAK": {"100 T nm": 0.36, "1000 T nm": 6.4}, "HSE06": {"100 T nm": 0.36, "1000 T nm": 6.0}, "r²SCAN with spin–orbit coupling": {"100 T nm": 0.16, "1000 T nm": 6.2}}, "in_r²SCAN_at_100_T_nm": {"field along x": {"current along x": 0.13, "current along y": 0.86, "current along z": 1.2}, "field along y": {"current along x": 0.86, "current along y": 0.13, "current along z": 1.2}, "field along z": {"current along x": 2.3, "current along y": 2.3, "current along z": 0.87}}}, "Fermi_surface": {"r²SCAN": {"rho_lambda_1e-16_ohm_m2": {"along a": 9.48, "along c": 36.8, "mean": 12.6}, "mean_speed_1e5_m_s": 14.6, "ballistic_conductance_1e15_S_m2": {"(001)": 0.227, "(100)": 0.656, "(110)": 0.747, "(101)": 0.56, "(111)": 0.695}}, "PBEsol": {"rho_lambda_1e-16_ohm_m2": {"along a": 9.67, "along c": 32.8, "mean": 12.6}, "mean_speed_1e5_m_s": 13.2, "ballistic_conductance_1e15_S_m2": {"(001)": 0.255, "(100)": 0.649, "(110)": 0.734, "(101)": 0.557, "(111)": 0.686}}, "LAK": {"rho_lambda_1e-16_ohm_m2": {"along a": 9.36, "along c": 32.6, "mean": 12.3}, "mean_speed_1e5_m_s": 14.7, "ballistic_conductance_1e15_S_m2": {"(001)": 0.253, "(100)": 0.67, "(110)": 0.758, "(101)": 0.573, "(111)": 0.708}}, "HSE06": {"rho_lambda_1e-16_ohm_m2": {"along a": 9.65, "along c": 37.4, "mean": 12.8}, "mean_speed_1e5_m_s": 15.4, "ballistic_conductance_1e15_S_m2": {"(001)": 0.226, "(100)": 0.643, "(110)": 0.734, "(101)": 0.549, "(111)": 0.682}}, "r²SCAN with spin–orbit coupling": {"rho_lambda_1e-16_ohm_m2": {"along a": 12.9, "along c": 49.6, "mean": 17.2}, "mean_speed_1e5_m_s": 11.8, "ballistic_conductance_1e15_S_m2": {"(001)": 0.162, "(100)": 0.476, "(110)": 0.548, "(101)": 0.408, "(111)": 0.509}}}, "at_0_K": {"Hall_coefficient_1e-10_m3_C": {"r²SCAN": {"equal_mean_free_paths": {"field along a": 2.6, "field along c": 0.114, "mean": 1.77}, "equal_relaxation_times": {"field along a": 1.12, "field along c": -0.159, "mean": 0.692}}}, "largest_change_of_a_component_with_finer_meshes_and_sheets_in_r²SCAN": {"equal_mean_free_paths": {"1e-10_m3_C": 0.006, "percent_of_the_largest_component": 0.2}, "equal_relaxation_times": {"1e-10_m3_C": 0.006, "percent_of_the_largest_component": 0.5}}}, "copper_calculated_likewise": {"Hall_coefficient_at_295_K_1e-10_m3_C": {"with_the_phonons'_scattering": {"r²SCAN": -0.399, "PBEsol": -0.389, "RPBE": -0.477}, "equal_mean_free_paths": {"r²SCAN": -0.357, "PBEsol": -0.358, "LAK": -0.35, "HSE06": -0.375}, "equal_relaxation_times": {"r²SCAN": -0.452, "PBEsol": -0.453, "LAK": -0.444, "HSE06": -0.472}}, "transverse_magnetoresistance_at_100_T_nm_percent": {"r²SCAN": 0.027, "PBEsol": 0.027, "LAK": 0.027, "HSE06": 0.028}}, "structure_in_r²SCAN": {"conventional_cell": {"lengths_A": [3.4038, 3.4038, 4.8769], "angles_deg": [90.0, 90.0, 90.0]}, "primitive_vectors_A": [[3.4038, 0.0, 0.0], [0.0, 3.4038, 0.0], [0.0, 0.0, 4.8769]], "fractional_sites": [["Na", 0.0, 0.0, 0.0], ["Bi", 0.5, 0.5, 0.5]]}, "notes_on_the_results": {"doubts": ["Its lattice has imaginary harmonic phonons at 295 K in r²SCAN, PBEsol and RPBE, of up to 5.8i meV. Whether the real crystal keeps this structure wasn't calculated. In r²SCAN, PBEsol and RPBE the program warned that its phonons hadn't converged with their meshes.", "For a field along at least one axis, the Hall coefficient's sign depends on the scattering.", "In r²SCAN its ρλ differs 3.9-fold between directions, so a polycrystal's Hall coefficient can lie far from this mean."]}, "run_times": ["r²SCAN relaxation of the crystal, with a search for lower electronic states, in our DFT code (2 atoms): 18 s on 32 vCPUs (AMD EPYC).", "r²SCAN Fermi sheets at 295 K, with their orbits in a magnetic field, in our DFT code (2 atoms): 67 s on 16 vCPUs (AMD EPYC).", "r²SCAN Fermi sheets at 0 K, with their orbits in a magnetic field, in our DFT code, 2 runs (2 atoms): 11 to 16 s each on 16 vCPUs (AMD EPYC).", "PBEsol Fermi sheets at 295 K, with their orbits in a magnetic field, in our DFT code (2 atoms): 81 s on 16 vCPUs (Intel Xeon).", "LAK Fermi sheets at 295 K, with their orbits in a magnetic field, in our DFT code (2 atoms): 106 s on 16 vCPUs (Intel Xeon).", "HSE06 Fermi sheets at 295 K, with their orbits in a magnetic field, in our DFT code (2 atoms): 96 s on 16 vCPUs (AMD EPYC).", "r²SCAN with spin–orbit coupling Fermi sheets at 295 K, with their orbits in a magnetic field, in our DFT code (2 atoms): 39 s on 16 vCPUs (Intel Xeon).", "r²SCAN phonons and their Hall coefficient, in our DFT code (2 atoms): 719 s on 32 vCPUs (Intel Xeon).", "PBEsol relaxation of the crystal, with a search for lower electronic states, in our DFT code (2 atoms): 17 s on 32 vCPUs (AMD EPYC).", "PBEsol phonons and their Hall coefficient, in our DFT code (2 atoms): 303 s on 32 vCPUs (AMD EPYC 9755).", "RPBE relaxation of the crystal, with a search for lower electronic states, in our DFT code (2 atoms): 20 s on 32 vCPUs (AMD EPYC).", "RPBE phonons and their Hall coefficient, in our DFT code (2 atoms): 650 s on 32 vCPUs (Intel Xeon)."]}